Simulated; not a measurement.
{"formula": "Cd5(BO3)3Cl", "space_group": "Cm", "property": "Pockels effect", "method": {"name": "r²SCAN perturbation theory for χ⁽²⁾, the Raman tensors, the Born charges and the vibrations at Γ, in a clamped cell at 0 K and at low optical frequency", "program": "The DFT code, with our own scripts for combining those by Veithen, Gonze and Ghosez's formula", "known_error": "In our tests on ten bulk crystals with gaps over 1.5 eV in r²SCAN, a main entry was typically 16% from the measured one and 0.6 to 1.3 times it, but three or four times off against films of AlN and GaN, and other entries were rougher."}, "notes": ["r is in Voigt's notation, with x along a, y along b and z normal to both. Symmetry gives the entries that aren't listed, and all change sign in the inverted crystal.", "Each largest value is over all polarisations of the light and directions of the field. The field's sense, which isn't given, is the one that makes r positive, and its parts' signs follow that.", "A field E changes the refractive index n by −n³rE/2.", "The electrons' and the ions' parts are given for the six largest entries only.", "The remaining notes are on the crystal's structure and ground state.", "The gap of an oxide of Zn, Cd, In or tetravalent Sn in r²SCAN is often half the real one."], "structure": {"cell": {"a": 8.208, "b": 16.065, "c": 3.487, "beta": 99.17}, "sites": [["Cd", "2a", 0, 0, 0], ["Cd", "4b", 0.0722, 0.3716, 0.2532], ["Cd", "4b", 0.1982, 0.1755, 0.6018], ["B", "2a", 0.332, 0, 0.6603], ["B", "4b", 0.3796, 0.3012, 0.0217], ["O", "2a", 0.1619, 0, 0.564], ["O", "4b", 0.0181, 0.1479, 0.0365], ["O", "4b", 0.2271, 0.3202, 0.8112], ["O", "4b", 0.3892, 0.2278, 0.2287], ["O", "4b", 0.4101, 0.076, 0.7047], ["Cl", "2a", 0.7615, 0, 0.3975]], "relaxed_in": "r²SCAN", "starting_structure": "a measured one from the Crystallography Open Database"}, "values": {"largest_r_pm_per_V": 3.54, "largest_n3r_pm_per_V": 24.6, "largest_n3r_over_the_permittivity_along_the_field_pm_per_V": 1.86, "of_the_largest_r": {"light_polarised": "at θ = 77° from z and φ = 180° from x", "field": "at θ = 45° from z and φ = 0° from x", "electrons_part_pm_per_V": 0.37, "ions_part_pm_per_V": 3.17, "clamped_permittivity_along_the_field": 14.1, "vibrations_that_give_most": [{"frequency_cm-1": 47, "part_pm_per_V": 1.43, "kinetic_energy": "71% on Cd and 23% on O"}, {"frequency_cm-1": 72, "part_pm_per_V": 0.56, "kinetic_energy": "77% on Cd and 13% on O"}, {"frequency_cm-1": 117, "part_pm_per_V": 0.55, "kinetic_energy": "71% on Cd and 27% on O"}]}, "of_the_largest_n3r_over_the_permittivity": {"light_polarised": "at θ = 79° from z and φ = 180° from x", "field": "at θ = 71° from z and φ = 0° from x", "refractive_index": 1.907, "r_pm_per_V": 3.16, "electrons_part_pm_per_V": 0.43, "ions_part_pm_per_V": 2.73, "clamped_permittivity_along_the_field": 11.8, "vibrations_that_give_most": [{"frequency_cm-1": 47, "part_pm_per_V": 1.06, "kinetic_energy": "71% on Cd and 23% on O"}, {"frequency_cm-1": 117, "part_pm_per_V": 0.42, "kinetic_energy": "71% on Cd and 27% on O"}]}, "r_pm_per_V": {"r13": 2.53, "r11": 2.32, "r62": 1.96, "r33": 1.09, "r31": 0.99, "r23": 0.77, "r51": -0.54, "r21": -0.52, "r42": -0.45, "r53": -0.15}, "electrons_parts_pm_per_V": {"r13": 0.37, "r11": 0.54, "r62": -0.75, "r33": 0.2, "r31": 0.49, "r23": -0.52}, "ions_parts_pm_per_V": {"r13": 2.16, "r11": 1.78, "r62": 2.71, "r33": 0.9, "r31": 0.49, "r23": 1.29}, "refractive_indices_for_light_polarised": {"at θ = 20° from z and φ = 180° from x": 1.843, "along b": 1.897, "at θ = 70° from z and φ = 0° from x": 1.932}}, "ground_state": {"method": "r²SCAN", "program": "dft", "energy_above_hull_meV_per_atom": 4, "magnetic_order": "none"}, "notes_on_the_results": {"notes": ["The electrons' response keeps r²SCAN's own gap, which is about 2.4 eV on its k-mesh, though a mesh can miss the band edges. The cell is clamped, as above its acoustic resonances, so the part that a piezoelectric strain adds is left out.", "The product n³r is largest for about the same light and field as r."]}, "run_times": {"this_property": ["r²SCAN DFPT Raman tensors and χ⁽²⁾ with their ground state (18 atoms, 63 k-points, further k-points of its own for the field's response): 3.4 min on 16 vCPUs (AMD EPYC).", "r²SCAN DFPT Γ-point phonons, permittivity and Born charges with their ground state (18 atoms, 81 k-points, further k-points of its own for the field's response): 64 s on 16 vCPUs (AMD EPYC).", "Together these used 71 vCPU-minutes."]}}